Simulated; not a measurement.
{"formula": "NbCuGe2", "space_group": "P4/nmm", "property": "optical response and colour of a metal", "method": {"name": "r²SCAN", "program": "dft", "known_error": "In our tests on 21 metals, its reflectance near 633 nm missed the measured one by 4 percentage points in the median, but by 19 to 28 in copper, TiN and AuAl₂, and in an earlier test by 38 in VN."}, "notes": ["The spectrum is that of independent particles, without local fields or spin–orbit coupling. The free electrons' damping isn't calculated, but taken as 0.1 eV. The transitions between bands are smeared by 0.1 eV, and their lifetimes, which would smooth peaks and dips, are left out.", "A reflectance is a flat surface's at normal incidence, and the colour is that of its mirror reflection in daylight. They and ε are means over polarisations. The film is free-standing and has that mean ε, and the sunlight is AM1.5G. The sphere is far smaller than the wavelength, and a value for a range is a mean over photon energy.", "r²SCAN puts the filled d bands of Cu too high, so any transitions from them begin too low, in a true metal by some tenths of an eV.", "The lowest plasmon is taken as the first energy at which ε₁ rises through zero with an ε₂ under 2, or under 5 if that zero is sharp. The strongest peak of energy loss can lie far higher. Over 8 eV ε₁ often grazes zero, so the plasmon can be many eV wide, and another zero could have counted. Its energy hasn't been tested against measurement."], "structure": {"origin_choice": 2, "cell": {"a": 3.676, "c": 8.969}, "sites": [["Nb", "2c", 0.25, 0.25, 0.2722], ["Cu", "2a", 0.75, 0.25, 0], ["Ge", "2b", 0.75, 0.25, 0.5], ["Ge", "2c", 0.25, 0.25, 0.8176]], "relaxed_in": "r²SCAN", "starting_structure": "a calculated one, made by putting other elements into a structure from the Materials Project or the Crystallography Open Database and relaxing it with the learned potential PET-OMat"}, "values": {"unscreened_plasma_energy_of_free_electrons_eV": 1.93, "least_unscreened_plasma_energy_over_polarisations_eV": 1.83, "polarisation_of_plasmon_and_onset": "none, as they are those of the mean ε", "lowest_plasmon_eV": 18.87, "interband_onset_eV": null, "reflectance_percent": {"450 nm": 55, "550 nm": 55, "633 nm": 56, "650 nm": 56}, "permittivity_at_633_nm": {"ε1": 14, "ε2": 30}, "interband_ε2": {"0.5 eV": 30, "0.75 eV": 31, "1 eV": 29, "1.25 eV": 19, "1.5 eV": 23, "2 eV": 30, "3 eV": 19, "5 eV": 16}, "colour_CIELAB": {"L*": 79, "a*": 0, "b*": 1, "C*": 1}, "sunlight_absorbed_by_an_opaque_piece_percent": 46, "daylight_through_a_10_nm_film_percent": 15, "width_of_hyperbolic_range_eV": 0.0, "absorption_of_a_small_sphere_in_water_um2_per_um3": {"400 to 700 nm": 9.3, "700 to 1350 nm": 3.0}, "mean_interband_ε2_from_800_to_2500_nm": 26}, "ground_state": {"method": "r²SCAN", "program": "dft", "energy_above_hull_meV_per_atom": 0, "magnetic_order": "none"}, "notes_on_the_results": {"notes": ["The free electrons' plasma energy is 1.93 eV (2.0 across c and 1.8 along c). The mean ε₁ first rises through zero at 0.30 eV, but with an ε₂ of 52 that is too damped to count as a plasmon. The lowest zero that is sharp, or has little loss, is the plasmon at 18.87 eV.", "Up to 8 eV, the mean ε₂ of the transitions between bands has a local peak of 30 at 1.9 eV. It is already over 1 at 0.3 eV, the lowest energy that is looked at, so no onset is given. A clear window, in which it stays under 1 just above the plasmon, is looked for only where the plasmon lies under 5 eV.", "At 633 nm, depending on the polarisation, it reflects 55% across c and 57% along c, a contrast of 3 points by the unrounded values.", "The absorption of a small sphere of it in water has no strong, clear peak between 0.5 and 5 eV, but rises to 34 μm² per μm³ by 5 eV. The sphere's plasmon needs ε₁ near −3.5 and a small ε₂.", "From 3.99 eV to 4.79 eV, ε₁ is negative for one polarisation and positive for another, and that is the widest of several such stretches. But to count as hyperbolic it has to be larger in size than ε₂ in both, and no such range is 0.05 eV wide. Within that stretch it comes nearest at 4.73 eV, where ε is 2.3 + 20i across c and −1.6 + 14i along c."]}, "run_times": {"this_property": ["r²SCAN single point with independent-particle optics (8 atoms, 486 k-points, 109 bands, k·p interpolation between the k-points): 64 s on 4 vCPUs (AMD EPYC)."]}}